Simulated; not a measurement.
{"formula": "BaAg2GaGe", "space_group": "P4/nmm", "property": "plasma frequency and Fermi velocity", "method": {"name": "r²SCAN", "program": "The DFT code and BoltzTraP2 26.3.1", "known_error": "In our tests on 28 metals, its plasma frequencies missed the measured ones by 13% in the median and were mostly too high, most of all in the magnets Fe and FeSn, at 1.7 and 2.6 times the measured."}, "notes": ["BoltzTraP2 interpolated the bands from 594 irreducible k-points. The sums over the Fermi surface are at 300 K, without spin–orbit coupling. The plasma frequency is Drude's, unscreened. All electrons are taken to have one mean free path λ, which isn't calculated. Correlations that make electrons heavier are left out."], "structure": {"origin_choice": 2, "cell": {"a": 4.6, "c": 10.964}, "sites": [["Ba", "2c", 0.25, 0.25, 0.2455], ["Ag", "2a", 0.75, 0.25, 0], ["Ag", "2c", 0.25, 0.25, 0.6266], ["Ga", "2b", 0.75, 0.25, 0.5], ["Ge", "2c", 0.25, 0.25, 0.8704]], "relaxed_in": "r²SCAN", "starting_structure": "a calculated one from the Open Quantum Materials Database"}, "values": {"plasma_frequency_eV": 4.47, "rms_fermi_velocity_1e5_m_per_s": 5.94, "resistivity_times_mean_free_path_1e-16_ohm_m2": 15.5, "lowest_plasma_frequency_eV": 3.55, "highest_plasma_frequency_eV": 4.87, "resistivity_times_mean_free_path_along_best_axis_1e-16_ohm_m2": 12.9, "resistivity_times_mean_free_path_along_worst_axis_1e-16_ohm_m2": 26.0}, "ground_state": {"method": "r²SCAN", "program": "dft", "energy_above_hull_meV_per_atom": 88, "magnetic_order": "none"}, "notes_on_the_results": {"notes": ["The plasma frequency is 4.87 eV in the ab plane and 3.55 along c, with a root mean square of 4.47. On their own k-mesh, these sums have 0.50 states per eV and atom at the Fermi level.", "The resistivity times λ is 12.9 × 10⁻¹⁶ Ω m² in the ab plane and 26.0 along c, with a harmonic mean of 15.5."]}, "run_times": {"this_property": ["r²SCAN single point with band energies (10 atoms, 196 k-points, bands at 40 k-points): 34 s on 4 vCPUs (Intel Xeon).", "r²SCAN single point with band energies, 6 runs (10 atoms, 196 k-points): from 7 s (bands at 98 k-points) to 49 s (bands at 320 k-points) on 16 vCPUs, summing to 3.0 min.", "BoltzTraP2, band interpolation and Boltzmann transport, 4 runs (10 atoms, 7 bands): from 5 s (40 irreducible k-points) to 8 s (594 irreducible k-points) on 4 vCPUs (AMD EPYC), summing to 23 s.", "Together these used 51 vCPU-minutes."]}}